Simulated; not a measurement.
{"formula": "AcMg2NbN4", "space_group": "Pmn2_1", "property": "relaxed structure and formation energy", "method": {"name": "r²SCAN", "program": "dft", "known_error": "On compounds other than oxides and halides in our tests, it missed measured formation enthalpies by 0.06 eV per atom and volumes by 1.6% on average."}, "notes": ["A learned potential took the relaxation's first steps, and DFT finished it. No distortion of lower symmetry was looked for, except any that an order of spins or orbitals brings, so the crystal may be unstable against one.", "The values with spin–orbit coupling rest on a further run, with no atom moved. All the others leave it out.", "The hull is built from a list of measured and predicted phases of these elements, in the same method. Most of those were relaxed by a learned potential and then loosely by DFT, which in a few left the potential's cell as it was.", "In our tests the cohesive energies of 22 transition metals missed by 0.4 eV per atom on average, and a compound carries its elements' errors in proportion.", "A label such as N1 counts that element's sites, in the structure's order.", "The formation energy is relative to hcp Mg, fcc Ac, bcc Nb and N₂ molecules.", "Our list of phases has no other structure of this formula, so none was compared.", "Actinium has no stable isotope, so this crystal is radioactive.", "The gap in r²SCAN is typically 20 to 30% too narrow, by our tests."], "structure": {"cell": {"a": 7.59, "b": 5.842, "c": 5.569}, "sites": [["Mg", "4b", 0.2491, 0.1707, 0], ["Ac", "2a", 0, 0.3106, 0.4873], ["Nb", "2a", 0, 0.7007, 0.0045], ["N", "2a", 0, 0.3643, 0.9628], ["N", "2a", 0, 0.7305, 0.3538], ["N", "4b", 0.2086, 0.8423, 0.8687]], "relaxed_in": "r²SCAN", "before_relaxation": {"source": "a calculated one from the Alexandria database", "space_group": "Pmn2_1", "cell": {"a": 7.589, "b": 5.948, "c": 5.605}, "sites": [["Mg", "4b", 0.2491, 0.1686, 0], ["Ac", "2a", 0, 0.3178, 0.4865], ["Nb", "2a", 0, 0.6989, 0.0044], ["N", "2a", 0, 0.365, 0.959], ["N", "2a", 0, 0.7265, 0.3551], ["N", "4b", 0.2112, 0.8419, 0.8707]]}}, "values": {"formation_energy_eV_per_atom": -1.252, "energy_above_hull_meV_per_atom": 2, "cohesive_energy_eV_per_atom": 5.32, "band_gap_eV": 2.48, "gap_is_direct": false, "least_direct_gap_eV": 2.69, "density_g_per_cm3": 5.71, "volume_Å3_per_atom": 15.43, "magnetic_order": "none", "formation_energy_with_spin_orbit_eV_per_atom": -1.252, "band_gap_with_spin_orbit_eV": 2.43, "least_direct_gap_with_spin_orbit_eV": 2.59, "dimensions_of_bonding": 3, "is_polar": true, "nearest_neighbours_Å": {"Nb–N": 1.94, "Mg–N": 2.08, "Ac–N": 2.47}, "neighbours": {"Mg": "4 N (2 at 2.08, 1 at 2.15 and 1 at 2.21 Å) [MgN₄ tetrahedron, angles 104 to 126°]", "Ac": "5 N at 2.47 to 2.94 Å, 8 Mg at 3.40 to 3.58 Å and 4 Nb (1 at 3.52, 1 at 3.67 and 2 at 3.80 Å) [distorted AcN₅ trigonal bipyramid; 1 more N at 3.47 Å]", "Nb": "4 N (2 at 1.94, 1 at 1.95 and 1 at 1.98 Å), 8 Mg at 3.33 to 3.63 Å and 4 Ac (1 at 3.52, 1 at 3.67 and 2 at 3.80 Å) [NbN₄ tetrahedron, angles 102 to 112°]", "N1": "1 Nb at 1.98 Å, 2 Mg at 2.21 Å and 2 Ac at 2.67 and 2.94 Å", "N2": "1 Nb at 1.95 Å, 2 Mg at 2.15 Å and 1 Ac at 2.56 Å", "N3": "1 Nb at 1.94 Å, 2 Mg at 2.08 Å and 1 Ac at 2.47 Å"}, "shortest_distances_of_other_pairs_Å": {"Mg–Mg": 3.43}, "lowest_mixture_of_other_formulas": [{"formula": "Mg2NbN3", "space_group": "C2/c", "share_of_atoms": 0.75, "formation_energy_eV_per_atom": -1.241, "structure_is_from": "the Materials Project"}, {"formula": "AcN", "space_group": "P6_3mc", "share_of_atoms": 0.25, "formation_energy_eV_per_atom": -1.291, "structure_is_from": "the Materials Project"}], "energy_above_that_mixture_meV_per_atom": 2}, "notes_on_the_results": {"notes": ["Through its 4 N, Mg shares an edge with 1 Ac, and corners with 4 Mg (Mg–N–Mg 111 to 125°), 3 Ac and 4 Nb. Through its 5 N, Ac shares edges with 2 Mg and 1 Nb, and corners with 6 Mg, 2 Ac (Ac–N–Ac 167°) and 3 Nb. Through its 4 N, Nb shares an edge with 1 Ac, and corners with 8 Mg and 3 Ac.", "No moments survive from a start with parallel spins.", "The band gap is indirect, from the zone-boundary point k = (0, 0.5, 0) to Γ. The least direct gap lies at Γ. Here k is in the reciprocal axes of the conventional cell."]}, "run_times": {"relaxation_and_ground_state": ["The learned potential PET-MAD, first guess at the structure, which DFT may not use (16 atoms): 9 s on 4 vCPUs (AMD EPYC).", "r²SCAN single point, 3 runs (16 atoms): from 9 s (24 k-points) to 67 s (160 k-points) on 4 vCPUs (Intel Xeon), summing to 2.4 min.", "r²SCAN relaxation (16 atoms, 36 k-points, 7 steps): 75 s on 4 vCPUs (Intel Xeon).", "r²SCAN single point with band energies (16 atoms, 36 k-points, bands at 72 k-points): 19 s on 16 vCPUs (Intel Xeon).", "r²SCAN single point with band energies (16 atoms, 36 k-points, bands at 15 k-points): 23 s on 4 vCPUs (Intel Xeon).", "r²SCAN+SOC single point with band energies (16 atoms, 24 k-points, bands at 14 k-points): 51 s on 16 vCPUs (Intel Xeon).", "Together these used 35 vCPU-minutes."]}}